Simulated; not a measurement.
{"formula": "InVF2", "space_group": "R-3m", "property": "plasma frequency and Fermi velocity", "method": {"name": "r²SCAN+U+rVV10 (U = 1 eV on V)", "program": "The DFT code and BoltzTraP2 26.3.1", "known_error": "In our tests on 28 metals, its plasma frequencies missed the measured ones by 13% in the median and were mostly too high, most of all in the magnets Fe and FeSn, at 1.7 and 2.6 times the measured."}, "notes": ["BoltzTraP2 interpolated the bands from 8251 irreducible k-points. The sums over the Fermi surface are at 300 K, without spin–orbit coupling. The plasma frequency is Drude's, unscreened. All electrons are taken to have one mean free path λ, which isn't calculated. Correlations that make electrons heavier are left out.", "These figures depend on the U, and this method can leave a real Mott insulator metallic.", "These are the figures of the magnetic order that is given, and can change much with that order.", "The remaining notes are on the crystal's structure and ground state.", "r²SCAN+U+rVV10 can choose the wrong magnetic order, or give one to a crystal that really has none."], "caution": "The crystal's structure or ground state is in some doubt; see the notes after the results.", "values": {"plasma_frequency_eV": 5.92, "rms_fermi_velocity_1e5_m_per_s": 12.2, "resistivity_times_mean_free_path_1e-16_ohm_m2": 18.9, "lowest_plasma_frequency_eV": 0.46, "highest_plasma_frequency_eV": 7.24, "resistivity_times_mean_free_path_along_best_axis_1e-16_ohm_m2": 12.7, "resistivity_times_mean_free_path_along_worst_axis_1e-16_ohm_m2": null}, "structure": {"cell": {"a": 3.198, "c": 24.943}, "sites": [["In", "3a", 0, 0, 0], ["V", "3b", 0, 0, 0.5], ["F", "6c", 0, 0, 0.1276]], "relaxed_in": "r²SCAN+U+rVV10 (U = 1 eV on V)", "starting_structure": "a calculated one from the Alexandria database"}, "ground_state": {"method": "r²SCAN+U+rVV10", "program": "dft", "energy_above_hull_meV_per_atom": 211, "magnetic_order": "antiferromagnetic"}, "notes_on_the_results": {"notes": ["The plasma frequency is 7.24 eV in the ab plane and 0.46 along c, with a root mean square of 5.92. On their own k-mesh, these sums have 0.16 states per eV and atom at the Fermi level.", "The resistivity times λ is 12.7 × 10⁻¹⁶ Ω m² in the ab plane and 1700 along c, with a harmonic mean of 18.9. A product of over 999 isn't given as a value, since it is only rough, and the k-mesh's noise can make it far too low.", "The remaining notes are on the crystal's structure and ground state.", "The crystal's strongest bonds, judged by their lengths, formed layers before its relaxation, and now form a three-dimensional network.", "In its magnetic order, a distortion strains the crystal by up to 1.1%, which is averaged out in the structure that is given.", "The crystal comes out as a metal with its U, which suits insulators: a U favours moments, and an order of charges or orbitals that would open a gap can be missed."]}, "run_times": {"this_property": ["r²SCAN+U+rVV10 single point with band energies, 14 runs (8 atoms, 1,728 k-points, spin-polarised): from 30 s (bands at 152 k-points) to 68 s (bands at 1,650 k-points) on 16 vCPUs (AMD EPYC), summing to 12 min.", "BoltzTraP2, band interpolation and Boltzmann transport, 4 runs (8 atoms): from 14 s (4 bands, 152 irreducible k-points) to 60 s (6 bands, 2,974 irreducible k-points) on 4 vCPUs (AMD EPYC), summing to 1.9 min.", "BoltzTraP2, band interpolation and Boltzmann transport (8 atoms, 6 bands, 8,251 irreducible k-points): 4.4 min on 32 vCPUs (AMD EPYC).", "Together these used 5.7 vCPU-hours."]}}